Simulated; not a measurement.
{"step": "H2* + O* → OH* + H*", "face": "Mo(110)", "about": "Part of a network of reactions for the thermal atomic layer deposition of Mo on itself. The slab was cut from the crystal at rev-vdW-DF2's lattice (a = 3.149 Å), and is 6.7 Å thick, with its lowest 50% of atoms held. In rev-vdW-DF2's tests of this slab with Cl, CO and an adatom, a finer k-mesh than the energies' moved an energy of adsorption by up to 0.03 eV (1.5%), a wider cell (where the site was the same) by 0.02 eV (0.8%), and more held layers by 0.02 eV (0.9%), where the percentages are of those energies' mean size. ", "method": "Plane-wave PAW DFT in our DFT code. rev-vdW-DF2 made the structures and vibrations, from starts that learned potentials proposed, and r²SCAN+rVV10, optB88-vdW and RPBE are single points on those structures. optB88-vdW is close kin to rev-vdW-DF2, so their agreement shows little, and RPBE has no dispersion, so it binds large fragments too weakly. A star marks what is adsorbed. Each fragment is alone in its cell on a clean face, where a film that grows is crowded and rough. Energies are electronic, with no zero-point energy unless they say so. The slab is Mo64, with its lowest 32 atoms held, in a cell of 1.12 nm² by 25 Å, with a dipole correction. Its k-mesh is 2×2 shifted for structures and 3×3 for energies, which are extrapolated from a Gaussian smearing of 0.2 eV. Each energy had a search for lower electronic states. rev-vdW-DF2's also tested for a magnet, and the other methods have spin only where it found one. Reactants and products are each at their lowest found, and apart, from runs that aren't among those timed here. For a metal complex that any cycle doses, a whole silane, H2, O2, O3 and N2O, that is only among the forms in which it lands from the gas.", "search": "The learned potential PET-MAD began 36 scans and 80 guesses with the bonds half made, and refined the lowest.", "known_errors": ["Against 9 binding energies of H, O and small molecules on Ru, Rh and Ir, derived from measurements, the mean absolute error was 0.33 eV (29% of the mean size) in rev-vdW-DF2, 0.49 (43%) in r²SCAN+rVV10, 0.33 (29%) in optB88-vdW and 0.29 (25%) in RPBE. In rev-vdW-DF2, all of them were too strong. RPBE's error is mostly that of NH₃ and two alkanes, which it binds too weakly or not at all. In rev-vdW-DF2, 7 differences between them of over 0.2 eV (0.61 on average) were 25% off, and 100% had the right sign. So rev-vdW-DF2 missed our pass mark (0.2 eV and 25%, with differences under 50% off and 85% right in sign). Trends between faces are barely tested. No measured case had a halogen, a precursor or a large ligand, or was on Mo or a compound.", "A random 162 steps were searched again on PET-MAD alone, about three times as hard and from another seed. In rev-vdW-DF2 its top was over 0.1 eV lower (about 14% of a typical barrier) in 24, and that much higher in 11. Only 10 of the lower ones were converged saddles that lead to the products, and those were at most 0.5 eV lower.", "As a test of the program alone, VASP made r²SCAN+rVV10 single points on the same structures for 1099 steps of smaller fragments without spin. Its barriers differed from our DFT code's by a mean 0.004 eV (0.6% of their mean size), and by at most 0.03."], "outcome": "Its barrier is unknown, which doesn't show that the step is slow. The search with the potential found no path from these reactants to these products.", "reaction_energy_eV": {"rev-vdW-DF2": 0.11, "r²SCAN+rVV10": 0.04, "optB88-vdW": 0.12, "RPBE": 0.15, "range": "0.11 eV, 105% of their mean size (0.08 eV without RPBE)", "signs": "agree"}, "run_times": ["a search for a fragment's poses with the learned potential PET-MAD (66 atoms): 113 s on 16 vCPUs (AMD EPYC).", "a search for a step's saddles with the learned potential PET-MAD (67 atoms): 1,162 s on 16 vCPUs (AMD EPYC)."]}